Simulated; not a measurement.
{"formula": "Y4N2SeS2", "space_group": "C2/m", "property": "Seebeck coefficient against doping and temperature", "of": {"carriers": "electrons"}, "method": {"name": "Boltzmann equation at a constant relaxation time, on HSE06's bands with spin–orbit coupling, as our own script fitted them to its levels and r²SCAN's", "program": "The DFT code and BoltzTraP2 26.3.1", "known_error": "In our only tests with gaps over 1 eV in r²SCAN, on three oxides and TiCoSb, whose gaps reach 2.2 eV, it fell short of all 14 measured coefficients, typically by a third."}, "notes": ["BoltzTraP2 interpolated the bands from 400 k-points that symmetry leaves distinct, and misses further points near the edges by about 1 meV.", "Each mass is that of one parabolic band with as many electrons and the same conductivity or Seebeck coefficient.", "While one sign of carrier conducts, the coefficient depends on how the relaxation time changes with energy, and not on its length. The second set of values has scattering in proportion to the density of states, which in doped crystals missed measurements by more, nearly always falling short, and sometimes had the wrong sign.", "The highest power factor is sought among the dopings of 10¹⁷ to 10²¹ per cm³ that give the coefficient the carriers' own sign, and leave the Fermi level within 0.5 eV of the gap.", "Doping only moves the Fermi level in the static crystal's bands, which is crude at 10²¹ per cm³. Phonon drag and polarons are left out, and whether the crystal can be so doped or so heated isn't calculated.", "The remaining notes are on the crystal's structure and ground state.", "The gap in r²SCAN is typically 20 to 30% too narrow, by our tests."], "caution": "Some of these results are doubtful; see the notes after them.", "structure": {"cell": {"a": 12.991, "b": 3.854, "c": 10.015, "beta": 128.26}, "sites": [["Y", "4i", 0.2411, 0, 0.3551], ["Y", "4i", 0.4378, 0, 0.1547], ["N", "4i", 0.3563, 0, 0.6364], ["Se", "2a", 0, 0, 0], ["S", "4i", 0.1746, 0, 0.7822]], "relaxed_in": "r²SCAN", "starting_structure": "a calculated one, made by putting other elements into a structure from the Materials Project or the Crystallography Open Database and relaxing it with the learned potential PET-OMat"}, "values": {"net_doping_per_cm3": [1e+18, 1e+19, 1e+20, 1e+21], "seebeck_coefficient_microvolt_per_K": {"300 K": [-552, -355, -169, -27], "600 K": [-628, -430, -234, -54], "900 K": [-664, -466, -268, -78]}, "seebeck_coefficient_with_scattering_by_density_of_states_microvolt_per_K": {"300 K": [-504, -309, -138, -24], "600 K": [-604, -407, -218, -46], "900 K": [-649, -451, -256, -67]}, "seebeck_coefficient_by_axis_microvolt_per_K": {"best conducting": {"300 K": [-552, -354, -169, -25], "600 K": [-626, -428, -231, -53], "900 K": [-662, -463, -265, -77]}, "second": {"300 K": [-566, -369, -183, -32], "600 K": [-646, -448, -251, -59], "900 K": [-679, -481, -282, -78]}, "third": {"300 K": [-514, -316, -120, -25], "600 K": [-574, -376, -180, -53], "900 K": [-618, -420, -226, -90]}}, "conductivity_over_relaxation_time_1e18_per_ohm_m_s": {"300 K": [0.029, 0.29, 2.9, 27], "600 K": [0.029, 0.29, 2.9, 27], "900 K": [0.028, 0.28, 2.8, 26]}, "conductivity_over_relaxation_time_by_axis_1e18_per_ohm_m_s": {"best conducting": {"300 K": [0.065, 0.65, 6.5, 58], "600 K": [0.064, 0.64, 6.3, 56], "900 K": [0.062, 0.61, 6.1, 55]}, "second": {"300 K": [0.017, 0.17, 1.8, 23], "600 K": [0.019, 0.19, 1.9, 22], "900 K": [0.02, 0.2, 2.0, 21]}, "third": {"300 K": [0.0059, 0.058, 0.48, 1.7], "600 K": [0.004, 0.039, 0.34, 1.7], "900 K": [0.0031, 0.03, 0.28, 1.8]}}, "fermi_level_above_the_conduction_band_bottom_eV": {"300 K": [-0.1, -0.04, 0.04, 0.26], "600 K": [-0.25, -0.13, 0.0, 0.26], "900 K": [-0.42, -0.24, -0.05, 0.25]}, "conductivity_mass_in_electron_masses": {"300 K": [0.97, 0.97, 0.97, 1.0], "600 K": [0.98, 0.98, 0.98, 1.1], "900 K": [1.0, 1.0, 1.0, 1.1]}, "seebeck_mass_in_electron_masses": {"300 K": [1.6, 1.6, 1.6, 0.91], "600 K": [1.4, 1.4, 1.4, 0.92], "900 K": [1.3, 1.2, 1.2, 0.9]}, "highest_power_factor_over_relaxation_time_1e10_W_per_m_K2_s": {"300 K": 8.5, "600 K": 18, "900 K": 25}, "doping_at_that_power_factor_per_cm3": {"300 K": 1e+20, "600 K": 2e+20, "900 K": 3e+20}, "seebeck_coefficient_at_that_power_factor_microvolt_per_K": {"300 K": -142, "600 K": -167, "900 K": -173}, "gap_of_these_bands_eV": 2.26}, "ground_state": {"method": "r²SCAN", "program": "dft", "energy_above_hull_meV_per_atom": 19, "magnetic_order": "none"}, "notes_on_the_results": {"notes": ["The bands are r²SCAN's, corrected by a fit to HSE06's own levels at 53 k-points. Near the edges the fit misses a point that is left out of it by about 2 meV, on average.", "The bands have a gap of 2.26 eV, against a gap of 1.72 eV in r²SCAN with spin–orbit coupling.", "Within 0.3 eV of their bottom, the conduction bands have minima at the zone-boundary point k = (1, 0, 0) (one valley). Here k is in the reciprocal axes of the conventional cell. Valleys with a barrier of under 15 meV between them count as one.", "The values without an axis are for grains of all orientations side by side. In so low a symmetry the axes are the conductivity's principal ones, which are found anew at each doping and temperature. It can conduct under 5% as well along the third as it does at best, so the coefficient there is of little use."]}, "run_times": {"this_property": ["r²SCAN+SOC single point with band energies, 6 runs (9 atoms, 48 k-points): from 9 s (bands at 5 k-points) to 68 s (bands at 165 k-points) on 16 vCPUs (Intel Xeon), summing to 2.8 min.", "Gaussian-process model of a hybrid's correction to the bands, 3 runs: 1 s each on 4 vCPUs (Intel Xeon), summing to 3 s.", "HSE06+SOC single point with band energies, 2 runs (9 atoms, 24 k-points, light settings): 55 s (bands at 23 k-points) and 59 s (bands at 18 k-points) on 16 vCPUs (AMD EPYC).", "BoltzTraP2, band interpolation and Boltzmann transport (9 atoms, 6 bands, 400 irreducible k-points): 5 s on 4 vCPUs (Intel Xeon).", "BoltzTraP2, band interpolation and search for valleys (9 atoms, 6 bands, 400 irreducible k-points): 4 s on 4 vCPUs (Intel Xeon).", "Together these used 76 vCPU-minutes."]}}